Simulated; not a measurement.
{"formula": "Na2NiPtO4", "space_group": "P2/m", "property": "orbital make-up of the electronic states", "method": {"name": "r²SCAN+U (U = 2.4 eV on Ni), with Löwdin's projections of the states", "program": "our DFT code", "known_error": "In our tests on eleven compounds of Cr to Ni, VASP's U, which acts on other orbitals than our DFT code's, gave the d states 1 to 9 points more of the valence edge, in one made the lowest empty state another band's, and moved the d states' centre up by up to 0.4 eV and the anion's p down by up to 0.6 in the five where those were compared, while another choice of orbitals often changes a share by 10 to 60% of itself."}, "notes": ["Our DFT code projects the states on free atoms' orbitals, made orthogonal by Löwdin's method, and our own script averages over energy, so counts and shares are approximate.", "A shell's centre is the mean energy of the middle 80% of its filled states, over all its element's atoms, and its marks are the means around their 10% and 90% points. Its count includes its share of the bonds, so a formally empty shell has one too.", "What a shell has below the lowest energy that is counted, as in the 2s bands of N, O and F, is left out, so its count can be short.", "Energies are from the valence-band top, and states are counted down to −12 eV. A shell may have gaps between its marks, so its centre is a mean and needn't be a level. Weight in a distant band can pull a mark far out, and the centre too.", "The U lowers the filled states of the shell that it acts on and raises the empty ones, so these figures depend on its size.", "The shares of the highest filled and the lowest empty state are means over any states that are degenerate with them. Those within 0.3 eV can differ, since a flatter band nearby can outweigh that state.", "The rest of the states lies in shells that aren't named, such as most elements' outer s, or in no orbital, as between the atoms. Most metals' empty p shells aren't projected on, so their neighbours' counts and shares take in part of that weight.", "These states are calculated without spin–orbit coupling, which would split Pt 5d.", "The remaining notes are on the crystal's structure and ground state.", "In our tests on oxides of divalent Mn or Ni, the gap in r²SCAN with a U was mostly too narrow, by up to 1.8 eV.", "r²SCAN+U can choose the wrong magnetic order, or give one to a crystal that really has none."], "values": {"filled_shells": {"Ni 3d": {"electrons_per_atom": 8.2, "centre_eV": -3.06, "lower_mark_eV": -5.6, "upper_mark_eV": -1.4}, "Pt 5d": {"electrons_per_atom": 7.7, "centre_eV": -4.29, "lower_mark_eV": -7.3, "upper_mark_eV": -1.2}, "O 2p": {"electrons_per_atom": 5.1, "centre_eV": -3.83, "lower_mark_eV": -6.8, "upper_mark_eV": -1.2}}, "shares_within_0.3_eV_of_the_valence_band_top_percent": {"O 2p": 69, "Ni 3d": 18, "Pt 5d": 11, "the rest": 2}, "shares_within_0.3_eV_of_the_conduction_band_bottom_percent": {"Pt 5d": 50, "O 2p": 35, "Ni 3d": 1, "the rest": 15}, "shares_of_the_highest_filled_state_percent": {"O 2p": 72, "Ni 3d": 17, "Pt 5d": 10, "the rest": 1}, "shares_of_the_lowest_empty_state_percent": {"Pt 5d": 50, "O 2p": 31, "Ni 3d": 1, "the rest": 17}}, "structure": {"cell": {"a": 5.363, "b": 3.091, "c": 5.487, "beta": 109.02}, "sites": [["Na", "1a", 0, 0, 0], ["Na", "1e", 0.5, 0.5, 0], ["Ni", "1f", 0, 0.5, 0.5], ["Pt", "1g", 0.5, 0, 0.5], ["O", "2m", 0.2407, 0, 0.7043], ["O", "2n", 0.2776, 0.5, 0.2999]], "relaxed_in": "r²SCAN+U (U = 2.4 eV on Ni)", "starting_structure": "a calculated one from the Alexandria database"}, "ground_state": {"method": "r²SCAN+U", "program": "our DFT code", "energy_above_hull_meV_per_atom": 0, "magnetic_order": "antiferromagnetic"}, "run_times": {"this_property": ["Our DFT code, r²SCAN+U single point with density of states (16 atoms, 120 k-points, 1,188-point k-mesh for the density of states, spin-polarised): 1.9 min on 16 vCPUs (Intel Xeon)."]}}